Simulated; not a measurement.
{"formula": "FeNi3", "space_group": "P-6m2", "property": "electric field gradients and quadrupole couplings", "method": {"name": "r²SCAN", "program": "our DFT code", "known_error": "In our tests on 74 crystals, none a known magnet or with a U, 83 quadrupole couplings lay typically 10% from the measured ones, but small ones can be far off, and in four salts with nearly degenerate d orbitals Fe's Mössbauer splittings were mostly 1.6 to 3 times too large."}, "notes": ["The gradients are for atoms at rest. Vzz is the tensor's principal value of largest size. A coupling is the size of eQVzz/h, for the isotope's tabulated quadrupole moment Q (Stone, IAEA, INDC(NDS)-0833, 2021). A site's number counts its element's sites in the structure's order.", "The gradients are those of the magnetic state, whose order, uneven filling of the orbitals or slight distortion can give a site a gradient or an asymmetry that the structure's symmetry forbids. Where it makes a site's atoms differ, the largest is given. An NQR line leaves out the hyperfine field of that order, which would split it.", "The remaining notes are on the crystal's structure and ground state.", "r²SCAN puts the magnetic metals Cr, Fe and Co too low in energy beside many of their compounds, so one that has been made can seem unstable, most of all where that element is among its competing phases.", "r²SCAN can give a metal moments that are too large, or that the real one lacks, and can choose the wrong order."], "caution": "Some of these results are doubtful; see the notes after them.", "values": {"sites": {"Fe": {"Vzz_1e21_V_per_m2": 2.53, "asymmetry": 0.0}, "Ni1": {"Vzz_1e21_V_per_m2": 0.66, "asymmetry": 0.0, "Vzz_axis": "along c", "isotope": "61Ni", "quadrupole_coupling_size_MHz": 2.58, "highest_NQR_line_MHz": 1.29}, "Ni2": {"Vzz_1e21_V_per_m2": -1.63, "asymmetry": 0.0, "Vzz_axis": "along c", "isotope": "61Ni", "quadrupole_coupling_size_MHz": 6.37, "highest_NQR_line_MHz": 3.19}}}, "structure": {"cell": {"a": 2.482, "c": 8.137}, "sites": [["Fe", "1a", 0, 0, 0], ["Ni", "1b", 0, 0, 0.5], ["Ni", "2h", "1/3", "2/3", 0.251]], "relaxed_in": "r²SCAN", "starting_structure": "a calculated one from the Alexandria database"}, "ground_state": {"method": "r²SCAN", "program": "our DFT code", "energy_above_hull_meV_per_atom": 127, "magnetic_order": "ferromagnetic"}, "notes_on_the_results": {"notes": ["At Ni1, a coarser mesh of k-points changes the gradient by 10%.", "By Löwdin's projections, Ni1's d orbitals hold 8.81 electrons, and dxy + dx²−y² − (dxz + dyz)/2 − dz² is +0.02, with z along the axis of Vzz; Ni2's d orbitals hold 8.81 electrons, and dxy + dx²−y² − (dxz + dyz)/2 − dz² is −0.05, with z along the axis of Vzz. These counts move charge from anions to cations, so they compare only between sites with like neighbours, and to about 0.03 electron. A positive imbalance makes Vzz more positive, but uneven p orbitals, which aren't counted, often outweigh it.", "The gradient at Ni1 and Ni2 is less sure than the known error says. In our repeats of gradients over 0.3 × 10²¹ V/m² that passed our other checks, our DFT code's and VASP's sizes differed by over a quarter at 17 of 48 sites of Ni and 12 of 44 of Ir, against 4% of all others.", "At Fe, a coarser mesh of k-points may change the gradient by up to a quarter, or by 0.04 × 10²¹ V/m² where it is small.", "The remaining notes are on the crystal's structure and ground state.", "The crystal lies 127 meV per atom above another structure of this formula, a measured one (COD 9013941) in space group Pm-3m."]}, "run_times": {"this_property": ["Our DFT code, r²SCAN single point with electric field gradients, 2 runs (4 atoms, spin-polarised): 51 s (10,890 k-points) and 97 s (28,350 k-points) on 16 vCPUs (AMD EPYC).", "Our DFT code, r²SCAN single point (4 atoms, 5,832 k-points, spin-polarised): 1.7 min on 4 vCPUs (AMD EPYC).", "Together these used 46 vCPU-minutes."]}}